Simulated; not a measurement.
{"step": "Ni(iPr-dad)2* → Ni(CH3CH(CH2)NCHCHNCH(CH3)CH3)(iPr-dad)* + H*", "abbreviations": {"iPr-dad": "1,4-diisopropyl-1,4-diazabutadiene, C8H16N2"}, "face": "δ-Ni₂Si(100)", "about": "Part of a network of reactions for the thermal atomic layer deposition of Ni2Si on itself. The slab was cut from the crystal at rev-vdW-DF2's lattice (a = 5.016, b = 3.715, c = 7.040 Å), and is 6.9 Å thick, with its lowest 44% of atoms held and Ni outermost. In rev-vdW-DF2 it had the lowest surface energy, by only 1 to 3%, of 57 endings of 9 low-index faces that aren't polar, each in its smallest cell, at chemical potentials midway between those of the film's equilibria with its two neighbouring solids. In rev-vdW-DF2's tests of this slab with Cl, CO and an adatom, a finer k-mesh than the energies' moved an energy of adsorption by up to 0.007 eV (0.5%), a wider cell (where the site was the same) by 0.009 eV (0.7%), and more held layers by 0.07 eV (5.0%), where the percentages are of those energies' mean size. The film is taken to be this form of the crystal, though it may grow in another, or be amorphous.", "method": "Plane-wave PAW DFT in our DFT code. rev-vdW-DF2 made the structures and vibrations, from starts that learned potentials proposed, and r²SCAN+rVV10, optB88-vdW and RPBE are single points on those structures. optB88-vdW is close kin to rev-vdW-DF2, so their agreement shows little, and RPBE has no dispersion, so it binds large fragments too weakly. A star marks what is adsorbed. Each fragment is alone in its cell on a clean face, where a film that grows is crowded and rough. Energies are electronic, with no zero-point energy unless they say so. The slab is Ni72Si36, with its lowest 48 atoms held, in a cell of 1.57 nm² by 27.5 Å, with a dipole correction. Its k-mesh is 2×2 shifted for structures and 2×2 shifted for energies, which are extrapolated from a Gaussian smearing of 0.2 eV. Each energy had a search for lower electronic states. rev-vdW-DF2's also tested for a magnet, and the other methods have spin only where it found one. Wavenumbers are with the slab held still, so by the reduced mass the stretch of a bond to one of its atoms is too low, by up to about half where that atom is much the lighter. Reactants and products are each at their lowest found, and apart, from runs that aren't among those timed here. For a metal complex that any cycle doses, a whole silane, H2, O2, O3 and N2O, that is only among the forms in which it lands from the gas. Free molecules and solids were relaxed in rev-vdW-DF2 too, in cells and meshes of their own, and each method has one cutoff for them and the slab. Atoms count as bonded within 1.22 times the sum of their covalent radii plus 0.1 Å, and hollows of different stacking aren't told apart.", "search": "The learned potential PET-MAD began 18 scans and 40 guesses with the bonds half made, and refined the lowest, which it also tried at 24 other places. Another learned potential climbed from 32 copies of the lowest tops. DFT tried 4 of the lowest paths, and a lower one may exist. Moves between sites and conformers are taken to be faster than the step. One calculator jumped between all these structures, which is the likely cause of any warning on its trajectory's energy.", "known_errors": ["Against 15 barriers of small molecules on Ru, Rh, Ir and NiAl, derived from measurements (three are those of functionals that match molecular beams, one of them RPBE), the mean absolute error was 0.41 eV (46% of the mean size) in rev-vdW-DF2, 0.50 (55%) in r²SCAN+rVV10, 0.35 (39%) in optB88-vdW and 0.16 (18%) in RPBE. On average rev-vdW-DF2 put the 7 from the gas 0.56 eV (77%) too low, the 5 splittings on the surface 0.29 eV (31%) too low and the 3 recombinations 0.28 eV (22%) too high. In rev-vdW-DF2, 29 differences between them of over 0.2 eV (0.87 on average) were 58% off, and 86% had the right sign. So rev-vdW-DF2 missed our pass mark (0.2 eV and 25%, with differences under 50% off and 85% right in sign). RPBE met it. Trends between faces are barely tested. No measured case had a halogen, a precursor or a large ligand, or was on Mo or a silicide.", "In all 26 whole reactions that were checked against tabulated enthalpies (of metal halides, carbonyls and RuO₄), all four methods put the way from the gaseous precursor to the film too far uphill, by a mean 1.6 to 1.9 eV a molecule (47% to 57% of the mean size). Their spread doesn't show this error, and how it's shared among the steps is unknown.", "A random 162 steps were searched again on PET-MAD alone, about three times as hard and from another seed. In rev-vdW-DF2 its top was over 0.1 eV lower (about 14% of a typical barrier) in 24, and that much higher in 11. Only 10 of the lower ones were converged saddles that lead to the products, and those were at most 0.5 eV lower.", "As a test of the program alone, VASP made r²SCAN+rVV10 single points on the same structures for 1099 steps of smaller fragments without spin. Its barriers differed from our DFT code's by a mean 0.004 eV (0.6% of their mean size), and by at most 0.03."], "outcome": "The top is a saddle that was converged on DFT's forces, with a negative curvature along its mode. DFT relaxations from its two sides gave the structures before and after it. Those could stop at 0.05 eV/Å, so either may be a shelf and no true minimum.", "top_above_the_reactants_eV": {"rev-vdW-DF2": 0.95, "r²SCAN+rVV10": 1.05, "optB88-vdW": 1.01, "RPBE": 0.89, "range": "0.16 eV, 16% of their mean size (0.10 eV without RPBE)"}, "top_above_the_free_molecule_eV": {"rev-vdW-DF2": -1.22, "r²SCAN+rVV10": -1.85, "optB88-vdW": -1.31, "RPBE": 1.2, "range": "3.05 eV, 219% of their mean size (0.63 eV without RPBE)", "signs": "differ, but only by RPBE's"}, "reaction_energy_eV": {"rev-vdW-DF2": -0.94, "r²SCAN+rVV10": -0.75, "optB88-vdW": -0.8, "RPBE": -0.04, "range": "0.90 eV, 142% of their mean size (0.19 eV without RPBE)", "signs": "agree"}, "rates": {"about": "By transition-state theory, at kT/h over the highest in free energy of the top and the two sides, with no tunnelling, diffusion or count of equivalent paths. Where two fragments meet, a constant is per site, and is to be multiplied by both coverages. The adsorbate's atoms vibrate harmonically on a rigid slab, with imaginary modes and those under 50 cm⁻¹ raised to that, which understates the entropy of what is loosely bound.", "°C": [200, 300, 400], "forward": {"rev-vdW-DF2_zero_point_change_to_the_top_eV": -0.09, "rev-vdW-DF2_prefactor_over_the_top_at_300_°C_per_s": "3.1e+12", "log10_rate_constant_per_s": {"rev-vdW-DF2": [3.3, 4.9, 6.1], "r²SCAN+rVV10": [2.3, 4.1, 5.4], "optB88-vdW": [2.7, 4.4, 5.7], "RPBE": [4.0, 5.5, 6.6], "range": [1.7, 1.4, 1.2], "range_without_RPBE": [1.0, 0.8, 0.7]}}, "backward": {"rev-vdW-DF2_zero_point_change_to_the_top_eV": 0.0, "rev-vdW-DF2_prefactor_over_the_top_at_300_°C_per_s": "4.7e+13", "log10_rate_constant_per_s": {"rev-vdW-DF2": [-6.5, -3.0, -0.5], "r²SCAN+rVV10": [-5.5, -2.1, 0.2], "optB88-vdW": [-5.6, -2.2, 0.2], "RPBE": [3.7, 5.5, 6.7], "range": [10.2, 8.5, 7.2], "range_without_RPBE": [1.0, 0.9, 0.7]}}, "from_the_gas": {"about": "Of an ideal gas that is trapped at every collision, and then either leaves or takes this step, on 15 sites a nm².", "collisions_per_site_and_s_at_10_Pa": [4400.0, 4000.0, 3700.0], "log10_chance_per_collision": {"rev-vdW-DF2": [0.0, 0.0, 0.0], "r²SCAN+rVV10": [0.0, 0.0, 0.0], "optB88-vdW": [0.0, 0.0, 0.0], "RPBE": [-19.5, -17.4, -15.8], "range": [19.5, 17.4, 15.8], "range_without_RPBE": [0.0, 0.0, 0.0]}}}, "in_rev-vdW-DF2": {"apart": {"Ni(iPr-dad)2*": "N to 1 Ni; C to 1 Ni (×2); H to 1 Ni", "Ni(CH3CH(CH2)NCHCHNCH(CH3)CH3)(iPr-dad)*": "Ni to 2 Ni and 1 Si; C to 1 Ni; N to 1 Ni (×3); C to 1 Si", "H*": "H to 2 Ni"}, "along_the_path": {"before": {"eV_against_the_top_on_the_structures_mesh": -0.81, "parting_C28–H29_Å": 1.12, "bonded": "C to 1 Ni; N to 1 Ni"}, "top": {"eV_against_the_top_on_the_structures_mesh": 0.0, "parting_C28–H29_Å": 1.73, "bonded": "C to 1 Ni (×2); H to 1 Ni; N to 1 Ni"}, "after": {"eV_against_the_top_on_the_structures_mesh": -0.12, "parting_C28–H29_Å": 2.3, "bonded": "C to 1 Ni (×2); H to 1 Ni and 1 Si; N to 1 Ni"}}, "at_the_top": {"bonds_to_the_slab_Å": {"C28–Ni(s)": [2.05], "H29–Ni(s)": [1.49], "C41–Ni(s)": [2.02], "N43–Ni(s)": [2.1]}, "own_bonds_Å": {"C2–C6": 1.53, "C6–C8": 1.53, "Ni1–N12": 1.92, "C6–N12": 1.47, "N12–C13": 1.32, "C13–C15": 1.41, "Ni1–N17": 1.89, "C15–N17": 1.33, "N17–C18": 1.47, "C18–C20": 1.53, "C18–C24": 1.53, "C28–C32": 1.54, "C32–C34": 1.53, "Ni1–N38": 1.92, "C32–N38": 1.47, "N38–C39": 1.3, "C39–C41": 1.45, "Ni1–N43": 1.97, "C41–N43": 1.39, "N43–C44": 1.48, "C44–C46": 1.52, "C44–C50": 1.53}, "bader_charge_e": -0.17, "bader_charges_e": {"Ni1": 0.87, "C2": 0.03, "C6": 0.35, "C8": 0.03, "N12": -1.06, "C13": 0.49, "C15": 0.49, "N17": -1.07, "C18": 0.34, "C20": 0.01, "C24": 0.01, "C28": -0.16, "C32": 0.35, "C34": 0.01, "N38": -1.12, "C39": 0.57, "C41": 0.25, "N43": -1.01, "C44": 0.33, "C46": 0.02, "C50": 0.02}, "work_function_eV": {"clean": 4.96, "with_it": 3.54}, "d_band_centre_of_the_bonded_atoms_when_clean_eV": -1.34, "moment_of_the_cell_μB": 0.85, "largest_move_of_a_slab_atom_Å": 0.23, "wavenumbers_cm-1": "715i 39 43 49 62 67 71 74 82 89 97 112 126 139 148 156 163 183 186 195 219 223 231 237 242 247 254 258 264 267 282 294 303 316 354 368 377 389 397 403 411 438 448 469 476 505 510 537 562 572 605 619 675 692 733 763 811 820 842 848 851 857 879 902 905 907 916 921 922 931 939 946 976 1000 1012 1037 1056 1081 1088 1096 1101 1102 1105 1111 1131 1148 1150 1153 1166 1168 1223 1229 1243 1259 1262 1284 1289 1313 1328 1329 1338 1343 1345 1355 1356 1361 1365 1369 1378 1384 1419 1420 1425 1427 1432 1434 1434 1435 1438 1442 1445 1446 1450 1455 1456 1501 1545 1942 2474 2832 2903 2909 2925 2927 2939 2942 2944 2946 2946 2958 2973 2986 2996 3002 3006 3007 3008 3011 3011 3013 3013 3014 3018 3018 3018 3029 3034 3053 3083", "structure_Å": "Ni1 0.00 0.00 3.42; C2 0.82 -1.93 6.96; H3 0.54 -2.89 7.41; H4 1.07 -1.23 7.78; H5 1.72 -2.08 6.35; C6 -0.34 -1.39 6.11; H7 -0.61 -2.15 5.37; C8 -1.58 -1.10 6.97; H9 -1.37 -0.34 7.73; H10 -1.90 -2.02 7.48; H11 -2.41 -0.75 6.35; N12 0.06 -0.21 5.33; C13 0.52 0.87 5.95; H14 0.59 0.94 7.04; C15 0.94 1.92 5.10; H16 1.33 2.86 5.48; N17 0.86 1.64 3.81; C18 1.42 2.58 2.82; H19 0.89 2.37 1.87; C20 1.24 4.06 3.16; H21 0.19 4.30 3.40; H22 1.53 4.66 2.29; H23 1.87 4.37 4.00; C24 2.90 2.23 2.62; H25 3.34 2.89 1.86; H26 3.45 2.36 3.57; H27 3.01 1.19 2.28; C28 2.24 -2.40 2.17; H29 1.50 -3.40 0.96; H30 2.52 -1.35 2.31; H31 3.11 -3.04 2.37; C32 1.10 -2.76 3.14; H33 1.48 -2.49 4.15; C34 0.73 -4.24 3.16; H35 -0.06 -4.44 3.89; H36 0.40 -4.62 2.18; H37 1.62 -4.83 3.44; N38 -0.02 -1.85 2.91; C39 -1.06 -2.19 2.19; H40 -1.23 -3.21 1.83; C41 -1.99 -1.13 1.86; H42 -3.06 -1.35 1.76; N43 -1.57 0.14 2.24; C44 -2.65 1.10 2.54; H45 -3.36 1.10 1.65; C46 -2.11 2.51 2.71; H47 -2.94 3.23 2.74; H48 -1.45 2.80 1.88; H49 -1.54 2.59 3.65; C50 -3.45 0.67 3.76; H51 -2.81 0.68 4.65; H52 -4.29 1.37 3.91; H53 -3.87 -0.34 3.64; Ni(s) 2.03 -2.29 0.13; Ni(s) -1.17 -0.27 0.22"}}, "notes": ["Ni(iPr-dad)2* is taken as it lands from the gas, with no full bond from its Ni to the slab. A form with one may be much lower, and may be the one in which it lands on another face.", "Whatever has over nine atoms other than H is in a wider cell than the rest. Each energy is taken against its own cell's clean slab.", "In RPBE the reactant lies above the free molecule at this structure, so that method's rates here mean little."], "doubts": ["Some of these results are doubtful; see the notes after them."], "notes_on_the_results": {"doubts": ["Ni(iPr-dad)2* has a moment in r²SCAN+rVV10 that differs from rev-vdW-DF2's by over 2 μB, so that energy may include the slab's own magnetism."]}, "run_times": ["a search for a fragment's poses with the learned potential PET-MAD (161 atoms): 2,463 s on 16 vCPUs (Intel Xeon).", "a search for a step's saddles with the learned potential PET-MAD (161 atoms): 1,486 s on 16 vCPUs (Intel Xeon).", "rev-vdW-DF2 search for a saddle and its ends in our DFT code, with the learned potential PET-MAD choosing the steps, 2 runs (161 atoms): 2,650 to 8,196 s each on 16 vCPUs (AMD EPYC, Intel Xeon).", "rev-vdW-DF2 relaxation of a slab in our DFT code (108 atoms): 70 s on 16 vCPUs (AMD EPYC).", "rev-vdW-DF2 single point on a slab in our DFT code, with a search for lower electronic states, 3 runs (108 to 161 atoms): 66 to 1,168 s each on 16 vCPUs (AMD EPYC, Intel Xeon).", "r²SCAN+rVV10 single point on a slab in our DFT code, with a search for lower electronic states, 2 runs (108 to 161 atoms): 386 to 3,096 s each on 16 vCPUs (AMD EPYC, Intel Xeon).", "optB88-vdW single point on a slab in our DFT code, with a search for lower electronic states, 2 runs (108 to 161 atoms): 70 to 765 s each on 16 vCPUs (AMD EPYC, Intel Xeon).", "RPBE single point on a slab in our DFT code, with a search for lower electronic states, 2 runs (108 to 161 atoms): 69 to 1,087 s each on 16 vCPUs (AMD EPYC, Intel Xeon).", "searches for saddles and their ends with a learned potential, and not DFT (161 atoms): 37 s on one shared H100.", "rev-vdW-DF2 force constants of an adsorbate by finite differences in our DFT code, 9 runs (161 atoms): 1,780 to 4,181 s each on 16 vCPUs (AMD EPYC, Intel Xeon)."]}